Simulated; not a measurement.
{"material": "amorphous SiO₂/largely crystalline HfO₂ with an oxide layer of 75% Tc and 25% Ge", "family": "dipole layers between amorphous silica and largely crystalline hafnia", "design": {"dopant": "Ge", "codopant": "Tc", "share": 75}, "added_cations_1e14_per_cm2": {"Ge": 1.81, "Tc": 5.44}, "method": "Learned potentials made this structure. NEP89 quenched the two films, and PET-MAD relaxed them, and then, with every mass set to 25 u, melted the middle of the stack at 5000 K, held it at 3200 K for 4.5 ps, cooled it to 1400 K in 9 ps and then to 100 K, and relaxed it. r²SCAN at 500 eV (PAW, Γ point, dipole correction) then relaxed it for up to 12 steps, towards 0.12 eV/Å. Atoms tagged 0 stayed where the potentials put them, and those tagged 2 moved as one body. The undoped stacks' and crystalline oxides' values were calculated beforehand in the DFT code, with the same PAW files. A threshold shift is the vacuum step of a blank, which is the same stack with a layer of HfO₂, less this stack's. In trials with Tc alone, no chain of bonds joined the silica to the hafnia in 8 of 11 cells. The shift of such a cell is that of two separate faces with the oxide between them, and not of a bonded gate stack.", "check_against_measurements": "This method missed its check: for six elements, differences between mean shifts were 0.32 V off, where 0.25 was allowed and predicting no change gives 0.44. That supports a large change's direction, and not its size. The other quantities are unchecked. No measured shift was compared for Ge. No measured shift was compared for Tc.", "limits": "There is no silicon channel, gate metal or fixed charge, and the layer was put at the interface by hand. The potentials have no explicit long-range electrostatics. PET-MAD's energies favour large dipoles more than r²SCAN's do, so it probably exaggerates differences between layers. The slab's free faces can set its gap. The melt's height is fixed by an assumed volume for each oxide, which the added thickness mostly repeats.", "note": "This is one small glass. Its step scatters from glass to glass by 0.6 to 1.2 V, depending on the layer, so only the mean of many is a prediction. A state's shares are as the DFT code divides it among the atoms, and another division would give other shares.", "zero_of_the_shifts": "The blank only adds HfO₂ to HfO₂, which should shift nothing, yet its vacuum step lies 0.26 ± 0.05 V from that of the stack with no layer, for an unknown cause. So the zero of these shifts is unsure by about that much, and those from the blank were mostly more negative than the measured ones.", "r2SCAN": {"vacuum_step_hafnia_less_silica_eV": -1.565, "slab_gap_eV": 1.698, "highest_filled_state_shares": {"O": 0.95, "Si": 0.0, "Hf": 0.04, "Tc": 0.0, "Ge": 0.0}, "lowest_empty_state_shares": {"O": 0.49, "Si": 0.0, "Hf": 0.03, "Tc": 0.48, "Ge": 0.0}, "threshold_shift_V": -0.125, "largest_force_left_eV_per_angstrom": 1.187, "dopants": {"Ge": {"effective_coordination_number": 4.13, "oxygen_bond_angstrom": 1.775, "share_of_its_oxygens_on_Si": 0.0, "share_of_its_oxygens_on_Hf": 0.88}, "Tc": {"effective_coordination_number": 3.93, "oxygen_bond_angstrom": 1.717, "share_of_its_oxygens_on_Si": 0.0, "share_of_its_oxygens_on_Hf": 0.48}}, "Si_O_Si_bridges": 48, "oxygens_on_one_Si": 0, "O_O_bonds": 0}, "structure_from_the_learned_potentials": {"cell_angstrom": [10.5, 10.5, 32.0], "elements": "O O O O O O O O O Si O O Si Si O Si Si Si O O O O O O O Si O O O O O Si O O O O O O O O O O Si Si Si O Si O O O Si O O O Si Si O O Si Si Si O Si O Si Si O O Si O Si Si O Hf O O O O O O O Hf Hf O O O Hf Hf O Hf O O O Hf Hf O Hf O O O Hf O O O O O O Hf O O O O Hf O O Hf O Hf Hf O O O O Hf O Hf O O O O O Hf O Hf Hf O Hf Hf O Hf O Hf O O O Tc Tc O O O O Tc O O Tc O O O O O O O O O O O O O Ge Tc O Ge O O O Tc O", "tags": "100100010010101110101101110110001101111000110010000000101110111110110000222121121221112121122211111112121211212221111122122112111222221221222122111111111111111111111111111111111", "positions_angstrom": [[2.353, 2.536, 10.439], [7.977, 2.748, 7.083], [0.426, 9.484, 7.665], [2.855, 9.393, 12.698], [2.584, 2.646, 5.955], [4.185, 0.449, 6.416], [9.515, 9.741, 5.478], [1.532, 5.689, 10.055], [2.039, 4.202, 7.982], [7.746, 1.691, 8.278], [0.22, 9.761, 12.438], [6.371, 1.012, 7.821], [2.598, 1.126, 9.673], [0.568, 9.525, 6.039], [5.552, 4.657, 12.998], [5.302, 5.038, 9.838], [1.367, 5.752, 11.669], [9.56, 9.828, 8.453], [6.312, 10.264, 10.642], [1.297, 8.131, 5.541], [8.549, 6.175, 10.318], [4.136, 0.674, 9.827], [8.597, 4.931, 5.841], [8.668, 8.289, 12.006], [7.508, 2.052, 9.848], [2.332, 2.779, 12.063], [0.085, 3.268, 6.453], [7.558, 6.209, 12.747], [5.715, 6.205, 10.868], [8.351, 9.051, 7.697], [9.152, 0.88, 8.283], [5.559, 10.349, 7.074], [3.802, 2.738, 12.75], [10.356, 6.196, 12.148], [2.138, 6.81, 7.717], [1.766, 0.002, 10.499], [9.683, 9.452, 9.992], [6.318, 2.093, 12.167], [3.323, 4.101, 21.18], [9.245, 4.48, 8.425], [2.243, 1.184, 8.108], [7.773, 6.522, 7.792], [8.819, 6.696, 11.828], [3.627, 8.047, 12.116], [9.147, 3.828, 6.917], [1.614, 5.299, 5.658], [5.202, 3.286, 12.18], [8.038, 7.598, 5.456], [1.598, 0.23, 5.706], [6.657, 4.666, 9.052], [1.607, 3.85, 6.463], [4.051, 5.562, 8.975], [10.165, 6.702, 6.821], [6.602, 9.758, 5.935], [7.11, 1.114, 11.126], [1.216, 6.734, 6.382], [1.653, 4.251, 12.287], [4.91, 7.379, 12.935], [4.963, 9.777, 9.867], [2.69, 1.112, 6.538], [5.945, 6.164, 12.478], [2.493, 6.864, 12.091], [9.364, 9.662, 11.566], [4.204, 8.583, 10.668], [1.67, 10.39, 12.133], [8.066, 5.465, 8.973], [4.895, 3.706, 10.641], [8.448, 0.482, 11.808], [8.619, 6.443, 6.42], [5.19, 9.317, 8.306], [2.451, 5.576, 8.73], [8.099, 9.102, 6.086], [5.594, 3.864, 24.727], [4.124, 7.365, 26.114], [2.828, 2.118, 26.489], [6.725, 2.325, 18.628], [5.27, 9.115, 26.54], [6.62, 5.35, 22.961], [9.154, 2.18, 22.507], [8.123, 3.866, 24.537], [10.353, 8.066, 17.913], [6.71, 5.615, 25.018], [1.459, 2.118, 25.014], [3.756, 0.267, 20.87], [9.231, 5.742, 22.324], [3.07, 6.958, 18.286], [1.461, 9.117, 25.012], [2.371, 5.854, 21.221], [0.022, 2.115, 26.541], [0.05, 3.98, 18.982], [6.506, 7.202, 15.215], [2.829, 9.12, 26.487], [2.827, 5.621, 26.488], [4.124, 0.365, 26.117], [8.212, 4.13, 22.34], [8.333, 8.8, 19.717], [4.947, 4.034, 22.548], [4.023, 9.145, 22.773], [8.74, 3.873, 20.2], [6.515, 9.291, 22.919], [10.33, 9.518, 19.591], [2.874, 7.367, 24.53], [9.285, 0.579, 20.628], [5.268, 5.614, 26.54], [1.421, 1.881, 22.701], [8.078, 5.618, 26.494], [6.624, 1.91, 22.987], [2.763, 2.164, 20.968], [0.344, 3.867, 24.728], [1.294, 5.978, 22.813], [0.345, 7.367, 24.727], [0.022, 9.116, 26.54], [9.374, 7.366, 26.12], [4.793, 9.144, 18.789], [0.761, 2.747, 20.424], [5.244, 0.746, 19.224], [3.301, 8.799, 16.362], [2.402, 9.21, 21.426], [4.122, 3.864, 26.118], [8.124, 0.366, 24.535], [1.292, 8.935, 22.984], [8.08, 2.118, 26.495], [8.125, 7.365, 24.536], [5.041, 0.413, 22.572], [1.16, 0.248, 20.712], [6.711, 2.117, 25.02], [4.146, 5.847, 22.691], [6.74, 5.359, 18.656], [1.614, 2.956, 17.979], [2.873, 0.367, 24.531], [5.596, 0.367, 24.728], [9.376, 0.365, 26.118], [0.345, 0.366, 24.724], [1.459, 5.618, 25.014], [5.129, 7.531, 22.417], [5.27, 2.115, 26.544], [6.712, 9.116, 25.017], [8.024, 0.274, 22.288], [5.598, 7.365, 24.727], [9.374, 3.866, 26.121], [8.079, 9.119, 26.493], [10.208, 7.494, 22.615], [2.871, 3.867, 24.533], [0.021, 5.617, 26.542], [4.776, 5.861, 16.691], [6.417, 6.127, 16.5], [3.296, 8.596, 18.018], [6.356, 3.812, 21.051], [1.653, 1.43, 12.691], [10.172, 5.243, 17.321], [4.084, 2.184, 22.56], [8.234, 1.219, 17.573], [8.95, 6.311, 19.653], [7.191, 7.532, 17.708], [2.975, 2.191, 17.077], [9.1, 2.741, 17.919], [6.93, 0.1, 18.067], [4.076, 3.344, 16.586], [9.116, 9.119, 22.428], [6.364, 7.222, 20.737], [0.622, 8.019, 20.767], [9.599, 0.148, 17.895], [1.94, 9.396, 18.844], [8.015, 1.298, 15.926], [7.201, 4.719, 16.011], [1.134, 5.37, 19.769], [6.339, 0.416, 20.942], [2.181, 1.703, 15.69], [0.061, 1.577, 21.58], [10.416, 6.853, 16.644], [3.491, 7.546, 20.94], [7.109, 3.846, 19.442], [1.373, 6.906, 15.824], [3.892, 0.703, 17.483], [9.2, 7.152, 15.529], [7.572, 7.229, 19.435], [3.988, 2.297, 19.366]]}, "structure_after_r2SCAN": {"cell_angstrom": [10.5, 10.5, 32.0], "elements": "O O O O O O O O O Si O O Si Si O Si Si Si O O O O O O O Si O O O O O Si O O O O O O O O O O Si Si Si O Si O O O Si O O O Si Si O O Si Si Si O Si O Si Si O O Si O Si Si O Hf O O O O O O O Hf Hf O O O Hf Hf O Hf O O O Hf Hf O Hf O O O Hf O O O O O O Hf O O O O Hf O O Hf O Hf Hf O O O O Hf O Hf O O O O O Hf O Hf Hf O Hf Hf O Hf O Hf O O O Tc Tc O O O O Tc O O Tc O O O O O O O O O O O O O Ge Tc O Ge O O O Tc O", "tags": "100100010010101110101101110110001101111000110010000000101110111110110000222121121221112121122211111112121211212221111122122112111222221221222122111111111111111111111111111111111", "positions_angstrom": [[2.342, 2.522, 10.441], [7.977, 2.748, 7.083], [0.426, 9.484, 7.665], [2.854, 9.377, 12.704], [2.584, 2.646, 5.955], [4.185, 0.449, 6.416], [9.515, 9.741, 5.478], [1.538, 5.681, 10.056], [2.039, 4.202, 7.982], [7.746, 1.691, 8.278], [0.221, 9.751, 12.439], [6.371, 1.012, 7.821], [2.595, 1.115, 9.674], [0.568, 9.525, 6.039], [5.56, 4.625, 12.98], [5.3, 5.029, 9.832], [1.37, 5.742, 11.664], [9.56, 9.828, 8.453], [6.327, 10.256, 10.626], [1.297, 8.131, 5.541], [8.543, 6.172, 10.322], [4.133, 0.665, 9.84], [8.597, 4.931, 5.841], [8.668, 8.28, 12.013], [7.513, 2.048, 9.85], [2.326, 2.769, 12.056], [0.085, 3.268, 6.453], [7.553, 6.2, 12.749], [5.699, 6.184, 10.88], [8.351, 9.051, 7.697], [9.152, 0.88, 8.283], [5.559, 10.349, 7.074], [3.802, 2.725, 12.721], [10.361, 6.188, 12.138], [2.138, 6.81, 7.717], [1.764, -0.006, 10.507], [9.682, 9.445, 9.993], [6.316, 2.07, 12.159], [2.854, 3.353, 21.093], [9.245, 4.48, 8.425], [2.243, 1.184, 8.108], [7.773, 6.522, 7.792], [8.82, 6.688, 11.83], [3.633, 8.032, 12.116], [9.147, 3.828, 6.917], [1.614, 5.299, 5.658], [5.203, 3.263, 12.154], [8.038, 7.598, 5.456], [1.598, 0.23, 5.706], [6.657, 4.666, 9.052], [1.607, 3.85, 6.463], [4.051, 5.562, 8.975], [10.165, 6.702, 6.821], [6.602, 9.758, 5.935], [7.117, 1.102, 11.117], [1.216, 6.734, 6.382], [1.648, 4.242, 12.289], [4.911, 7.359, 12.946], [4.969, 9.773, 9.866], [2.69, 1.112, 6.538], [5.941, 6.14, 12.48], [2.503, 6.845, 12.089], [9.366, 9.654, 11.566], [4.222, 8.581, 10.683], [1.67, 10.378, 12.138], [8.066, 5.465, 8.973], [4.896, 3.686, 10.619], [8.45, 0.472, 11.813], [8.619, 6.443, 6.42], [5.19, 9.317, 8.306], [2.451, 5.576, 8.73], [8.099, 9.102, 6.086], [5.136, 3.1, 24.688], [3.667, 6.6, 26.076], [2.371, 1.353, 26.45], [6.442, 1.31, 18.729], [4.813, 8.35, 26.501], [6.141, 4.567, 22.93], [8.735, 1.433, 22.367], [7.666, 3.102, 24.498], [9.547, 7.269, 17.77], [6.253, 4.85, 24.979], [1.002, 1.353, 24.976], [3.339, -0.497, 20.862], [8.735, 5.005, 22.249], [3.129, 5.978, 18.29], [1.004, 8.352, 24.973], [1.869, 5.085, 21.123], [-0.436, 1.35, 26.502], [-0.442, 3.2, 18.848], [6.498, 5.316, 15.588], [2.372, 8.355, 26.448], [2.37, 4.856, 26.449], [3.666, -0.4, 26.078], [7.768, 3.381, 22.318], [7.738, 8.227, 19.603], [4.467, 3.295, 22.482], [3.539, 8.426, 22.774], [8.368, 3.097, 20.15], [6.034, 8.523, 22.871], [9.97, 8.693, 19.406], [2.417, 6.602, 24.491], [8.963, -0.318, 20.636], [4.811, 4.849, 26.501], [1.007, 0.894, 22.511], [7.621, 4.853, 26.455], [6.193, 1.135, 22.945], [2.383, 1.391, 20.829], [-0.114, 3.103, 24.689], [0.825, 5.195, 22.736], [-0.112, 6.602, 24.688], [-0.435, 8.352, 26.501], [8.917, 6.602, 26.081], [4.212, 8.473, 18.805], [0.363, 1.954, 20.261], [4.844, -0.057, 19.184], [3.272, 7.813, 16.266], [1.925, 8.513, 21.43], [3.665, 3.099, 26.079], [7.667, -0.398, 24.496], [0.794, 8.182, 22.945], [7.623, 1.354, 26.456], [7.668, 6.601, 24.497], [4.61, -0.327, 22.52], [0.864, -0.577, 20.304], [6.254, 1.352, 24.981], [3.645, 5.092, 22.623], [6.274, 4.109, 18.35], [0.93, 2.081, 17.674], [2.416, -0.398, 24.492], [5.138, -0.398, 24.689], [8.919, -0.4, 26.08], [-0.112, -0.398, 24.685], [1.002, 4.853, 24.975], [4.603, 6.796, 22.441], [4.813, 1.351, 26.506], [6.254, 8.351, 24.978], [7.607, -0.509, 22.259], [5.14, 6.601, 24.688], [8.916, 3.101, 26.082], [7.622, 8.354, 26.454], [9.728, 6.729, 22.592], [2.414, 3.102, 24.494], [-0.436, 4.852, 26.503], [4.121, 4.389, 16.504], [5.77, 4.172, 16.564], [2.968, 7.6, 17.89], [5.969, 3.081, 21.018], [1.659, 1.419, 12.706], [9.548, 4.463, 17.185], [3.631, 1.445, 22.497], [7.768, 0.398, 17.381], [8.155, 5.58, 19.406], [6.064, 6.676, 17.938], [1.907, 1.082, 16.58], [8.562, 1.976, 17.769], [6.351, -0.666, 17.676], [2.782, 2.114, 15.582], [8.631, 8.336, 22.471], [5.794, 6.465, 20.761], [0.088, 7.284, 20.708], [9.138, -0.602, 17.846], [1.401, 8.233, 18.385], [7.782, 0.442, 15.725], [6.107, 2.652, 15.931], [0.653, 4.594, 19.614], [5.92, -0.362, 20.891], [0.901, 0.159, 15.595], [-0.364, 0.807, 21.418], [9.992, 6.06, 16.598], [2.911, 6.832, 20.927], [6.766, 2.838, 19.474], [1.154, 6.126, 16.366], [3.059, 0.104, 17.463], [9.242, 6.36, 15.142], [6.9, 6.716, 19.393], [3.831, 1.56, 19.469]]}, "run_times": ["melt and quench of 2 cells with the learned potential PET-MAD, 64 runs (177 atoms): 2,318 to 9,558 s each on 4 vCPUs (AMD EPYC, Intel Xeon).", "r²SCAN relaxation, 124 runs (177 atoms): 171 to 2,116 s each on 16 vCPUs (AMD EPYC, Intel Xeon).", "HSE06 single point, 3 runs (177 atoms): 938 to 993 s each on 16 vCPUs (AMD EPYC)."]}